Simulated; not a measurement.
{"formula": "Ti2VPt", "space_group": "Ama2", "property": "magnetic moments under pressure", "method": {"name": "r²SCAN, from cells of slightly less and more volume with the shape and atoms relaxed, at 0 K", "program": "dft", "known_error": "In our tests of r²SCAN on three strongly magnetic metals, the net moment's fall with pressure was within 12% of the measured one in two of them, but three times too small in YFe₂, and in 29 crystals whose d ln m/d ln V was 1 or more, another meta-GGA found no magnetic order in half, and typically differed by a factor of two in the rest."}, "notes": ["The values leave out spin–orbit coupling.", "The remaining notes are on the crystal's structure and ground state.", "r²SCAN can give a metal moments that are too large, or that the real one lacks, and can choose the wrong order."], "caution": "Some of these results are doubtful; see the notes after them.", "structure": {"cell": {"a": 4.947, "b": 7.007, "c": 7.002}, "sites": [["Ti", "4a", 0, 0, 0], ["Ti", "4b", 0.25, 0.1248, 0.3802], ["V", "4b", 0.25, 0.3774, 0.129], ["Pt", "4b", 0.25, 0.252, 0.752]], "relaxed_in": "r²SCAN", "starting_structure": "a calculated one from the Open Quantum Materials Database"}, "values": {"log_moment_slope_with_log_volume": 5.04, "hydrostatic_bulk_modulus_GPa": 170}, "ground_state": {"method": "r²SCAN", "program": "dft", "energy_above_hull_meV_per_atom": 0, "magnetic_order": "antiferromagnetic"}, "notes_on_the_results": {"notes": ["With 2% less and more volume (steps of 0.02 in ln V), and the shape and atoms relaxed, in the same magnetic order, the pressure changes by +3.54 and −3.25 GPa, which is a bulk modulus of 170 GPa. Each 1% of volume changes a by 0.31%, b by 0.35% and c by 0.34%.", "The integral of the spin density's size, which is 0.42 μB per atom, changes by −10.67% when squeezed and by +9.50% when stretched, so d ln m/d ln V is 5.04.", "Its elastic constants didn't settle whether the structure is mechanically stable, and these results are for it with its symmetry kept."]}, "run_times": {"this_property": ["r²SCAN relaxation in a fixed cell, 6 runs (16 atoms, 350 k-points, spin-polarised): from 40 s (1 step) to 78 s (4 steps) on 16 vCPUs (AMD EPYC), summing to 5.9 min."]}}